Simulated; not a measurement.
{"property": "hyperfine couplings of a paramagnetic defect, as ESR and ENDOR would see them", "host": "silicon", "formula": "Si", "defect": "Zn on a site of Si next to an interstitial Fe", "symbol": "Zn_Si–Fe_i", "charge": 0, "spin_S": "2", "method": "Every coupling is calculated by DFT, and not measured, in the plane-wave PAW program VASP 6.6.1 (a patched build), with the tensors as in Szász, Hornos, Marsman and Gali (Phys. Rev. B 88, 075202). Each is under its method's name: the screened hybrid HSE06; DD-PBE0, an unscreened hybrid with a share of 1/ε∞ = 0.089 of exact exchange (with ε∞ from HSE06 in our DFT code); the meta-GGA r²SCAN; or the GGA PBEsol. With less exact exchange a trapped carrier tends to spread further. The cell has 216 sites, on r²SCAN's lattice from our DFT code, with the Γ point alone, a cutoff of 400 eV and the PAW files Fe_pv, Si_GW and Zn_GW. The starting structure and the spin came from an earlier search over sites, shapes and spins, in r²SCAN and HSE06 in our DFT code. HSE06 relaxed it at that spin, aiming at forces under 0.05 eV/Å. Each method was then made self-consistent at that one structure and spin, from HSE06's orbitals. To show the one k-point's error, which is probably smaller in the hybrids, PBEsol was also run on a 2×2×2 Monkhorst–Pack mesh. The contact term includes VASP's perturbative term for the core's polarisation at Fe, which VASP finds with a GGA's potential in every method. It leaves out the frozen core's polarisation at Si and Zn. No zero-field splitting is given, since this method can't give one for spins on heavier atoms or on separate anions. The calculation is scalar-relativistic, with no spin–orbit coupling, and so has no g shift and no orbital term. It has no vibrations either. Nuclear spins, moments and abundances are from EasySpin's table, after Stone (IAEA INDC(NDS)-0658 and 0650). For Zn the quadrupole moment is from Stone's later table (INDC(NDS)-0833).", "lab_check": "For transition-metal guests' own nuclei, the method missed its check against 28 measured couplings: HSE06's median error in a coupling's size was 39%, with 8 within 30%. DD-PBE0's was 39%, r²SCAN's 51% and PBEsol's 48%. Even the 16 d³ and d⁵ ions of V to Fe, which have little orbital moment, were all too small in size in HSE06, by 30 to 57%. The 5 d⁷ and d⁸ ions of Co, Ni and Cu, whose orbital term is left out, were all too large, by 15 to 216%. For nuclei other than transition-metal guests' own, the method passed its check against 73 measured couplings of 45 centres: HSE06's median error in a coupling's size was 7%, with 65 within 30%. DD-PBE0's was 7%, r²SCAN's 10% and PBEsol's 19%. HSE06's median error in 16 measured quadrupole couplings' sizes was 8%, and 58 of 71 centres had the point group of their source's model. Signs weren't checked, and many of the measured values were read from abstracts or from others' tables. Another 8 measured centres have no finished calculation.", "known_error": "In tests in HSE06 on a few centres, the largest coupling of the atom with the most spin changed by up to 7% in a cell twice as large (5 centres, in SiC, AlN, Si₃N₄ and HfO₂), by up to 3% with a higher cutoff and finer grids (9 centres), and by under 1% when relaxed further (10). In the first two of those tests, weaker couplings changed by up to 11% and 6%. All of those were at the Γ point. For five more centres in smaller cells of InGaZnO₄, In₂O₃ and ZnO, three of them at a mean-value point, the higher cutoff and finer grids changed none by over 4%. In narrower gaps the spin reaches further, and the errors are larger: for Se⁺ in Si, in PBEsol, 512 sites on a mesh changed the nearest Si's coupling by about 20%, and a weaker one by over a factor of two. Each PAW file was tested on a few small radicals or free ions, against all-electron X2C in PySCF in the same functional, with the coupling's operator by our own code. Each isotope below has VASP's error in a for the worst test with s-like spin, and for the worst with pure p or d spin, whose a comes from polarisation alone, where there was such a test. Those errors are percentages of the all-electron HSE06 value, and a positive one lies on the side away from zero. With p or d spin, much of r²SCAN's and PBEsol's difference from HSE06 in a is this error in the core's treatment, so b and the atoms' spins compare the functionals more fairly. The field gradients weren't tested in that way. Quadrupole couplings of B, Zn, Ga, Ge and In may be somewhat off. Searching 61 defects again, with three times the random moves, found a lower state at 7 of their 183 stable charges (4%).", "definitions": "Couplings are for H = S·A·I, with the state's whole spin S, and include the sign of the isotope's magnetic moment. The isotropic part a is the contact term. The axial part b is half of the dipolar principal value of largest size, so an axial tensor has a + 2b along its axis and a − b across it. At g = 2, 28.0 MHz splits a line by 1 mT. Vzz is the electric field gradient's principal value of largest size, and η is |Vxx − Vyy|/|Vzz|. In the methods other than HSE06, b and Vzz are from the principal values whose axes lie nearest to HSE06's. An atom's spin is the net spin, in electrons, of all the space that is nearer to it than to any other atom, so a vacancy's is shared among its neighbours. The parts by angular momentum are those within its PAW sphere, which misses much of a diffuse orbital and can take in some of a neighbour's. Places are in Å from the defect's middle. They and the axes are in the Cartesian frame of the primitive cell below. A small v is a vacancy.", "notes": ["Spin lies in the d shell of Fe. Except in high-spin d⁵ and octahedral d³, the missing orbital term can change its couplings by up to a factor of three, or even their sign."], "structure_in_HSE06": {"in_words": "One Fe lies between the sites, with 1 Zn at 2.41 Å and 9 Si at 2.48 to 2.91 Å. One Zn lies on a 4-fold site of Si, with 4 Si at 2.29 to 2.48 Å and 1 Fe at 2.41 Å. Those two atoms are 2.41 Å apart.", "atoms_as_element_x_y_z_spin": ["Fe 0.66 -0.76 -0.66 3.16", "Zn -0.66 0.76 0.66 0.08", "Si -2.00 2.05 2.00 0.01", "Si 0.83 1.96 -0.83 0.04", "Si 0.82 -0.79 1.90 0.11", "Si -1.89 -0.79 -0.82 0.11", "Si -0.59 -2.18 -2.26 0.04", "Si 2.26 -2.18 0.59 0.04", "Si 2.21 0.64 -2.21 0.02", "Si 0.82 -3.50 -0.82 0.03", "Si 0.82 -0.76 -3.57 0.00", "Si 3.57 -0.76 -0.82 0.00"]}, "spin_on_all_atoms_by_element": {"HSE06": {"Fe": 3.16, "Si": 0.77, "Zn": 0.08}, "DD-PBE0": {"Fe": 2.81, "Si": 1.08, "Zn": 0.1}, "r²SCAN": {"Fe": 2.85, "Si": 1.04, "Zn": 0.1}, "PBEsol": {"Fe": 2.44, "Si": 1.44, "Zn": 0.12}, "PBEsol on the mesh": {"Fe": 2.54, "Si": 1.34, "Zn": 0.11}}, "isotopes": {"⁵⁷Fe": {"I": "1/2", "γ/2π_MHz/T": 1.379, "natural_abundance_percent": 2.119, "tests_on_radicals": {"with pure d spin": {"all_electron_a_in_HSE06_MHz": -40.0, "VASP's_error_percent": {"HSE06": -3, "r²SCAN": 23, "PBEsol": 2}}}}, "⁶⁷Zn": {"I": "5/2", "γ/2π_MHz/T": 2.669, "Q_barn": 0.122, "natural_abundance_percent": 4.1, "tests_on_radicals": {"with s-like spin": {"all_electron_a_in_HSE06_MHz": 577, "VASP's_error_percent": {"HSE06": -2, "r²SCAN": -1, "PBEsol": 0}}, "VASP's_error_in_b_in_HSE06_percent": 3}}, "²⁹Si": {"I": "1/2", "γ/2π_MHz/T": -8.465, "natural_abundance_percent": 4.6832, "tests_on_radicals": {"with s-like spin": {"all_electron_a_in_HSE06_MHz": -416, "VASP's_error_percent": {"HSE06": 1, "r²SCAN": -5, "PBEsol": 2}}, "with pure p spin": {"all_electron_a_in_HSE06_MHz": -145, "VASP's_error_percent": {"HSE06": 3, "r²SCAN": -15, "PBEsol": 8}}, "VASP's_error_in_b_in_HSE06_percent": -1}}}, "about_the_shells": "No symmetry was imposed on the runs. The approximate point group has those of the crystal's operations that keep the nearby atoms within 0.07 Å (0.2 Å in a flexible network, if its bonds match), and the main spins and their couplings within 15%, in HSE06 or on a mesh if one was run. Spins and tensors are averaged over it, since the supercell and its k-point often have less symmetry than the defect. Where they split like nuclei by more than that, the group found is too low. A shell is the nuclei of one element that lie about as far from the defect's middle and whose principal values match within about 5% of the largest, by symmetry or by chance. Its values are their mean, and its place, neighbours and axis are those of one of them. Only the defect's own atoms, those with the most spin and the most strongly coupled are given, and none that lies nearly as close to the defect's image in the next cell. The values are for one frozen structure, whose spin can be gathered on fewer atoms than ESR finds. A real centre that hops or tunnels between like distortions shows their average, and one on another of the host's sites may differ.", "approximate_point_group": "Cs", "shells": [{"nucleus": "⁵⁷Fe", "count": 1, "role": "the defect's own and the one with the most spin in HSE06", "place_Å": "0.66 -0.76 -0.66", "neighbours": "1 Zn at 2.41 Å and 9 Si at 2.48 to 2.91 Å", "spin_on_each_atom": {"HSE06": 3.156, "DD-PBE0": 2.812, "r²SCAN": 2.855, "PBEsol": 2.438, "PBEsol on the mesh": 2.544}, "spin_in_its_sphere_in_HSE06": {"s": 0.02, "p": 0.021, "d": 3.082}, "isotropic_a_MHz": {"HSE06": -11.8, "DD-PBE0": -9.37, "r²SCAN": -6.62, "PBEsol": -7.58, "PBEsol on the mesh": -7.54}, "core's_part_of_a_in_HSE06_MHz": -25.9, "axial_b_MHz": {"HSE06": -3.04, "DD-PBE0": -1.74, "r²SCAN": -1.45, "PBEsol": -0.66, "PBEsol on the mesh": -1.18}, "principal_values_in_HSE06_MHz": [-17.9, -10.9, -6.58], "axis_of_b_in_HSE06": "0.57 0.59 -0.57"}, {"nucleus": "⁶⁷Zn", "count": 1, "role": "the defect's own", "place_Å": "-0.66 0.76 0.66", "from_the_nearest_atom_with_the_most_spin_Å": 2.41, "neighbours": "4 Si at 2.29 to 2.48 Å and 1 Fe at 2.41 Å", "spin_on_each_atom": {"HSE06": 0.078, "DD-PBE0": 0.102, "r²SCAN": 0.101, "PBEsol": 0.119, "PBEsol on the mesh": 0.113}, "spin_in_its_sphere_in_HSE06": {"s": -0.003, "p": 0.029, "d": 0.005}, "isotropic_a_MHz": {"HSE06": -3.9, "DD-PBE0": -2.48, "r²SCAN": -2.09, "PBEsol": 0.39, "PBEsol on the mesh": -0.61}, "axial_b_MHz": {"HSE06": -0.95, "DD-PBE0": -0.98, "r²SCAN": -1.06, "PBEsol": -0.81, "PBEsol on the mesh": -0.84}, "principal_values_in_HSE06_MHz": [-5.81, -3.71, -2.19], "axis_of_b_in_HSE06": "-0.56 0.60 0.56", "quadrupole_coupling_eQVzz/h_MHz": {"HSE06": -26.1, "DD-PBE0": -25.9, "r²SCAN": -26.0, "PBEsol": -24.6, "PBEsol on the mesh": -24.5}, "η_in_HSE06": 0.4}, {"nucleus": "²⁹Si", "count": 2, "place_Å": "0.82 -0.79 1.90", "from_the_nearest_atom_with_the_most_spin_Å": 2.56, "neighbours": "3 Si at 2.35 to 2.39 Å, 1 Zn at 2.47 Å and 1 Fe at 2.56 Å", "spin_on_each_atom": {"HSE06": 0.106, "DD-PBE0": 0.125, "r²SCAN": 0.127, "PBEsol": 0.122, "PBEsol on the mesh": 0.121}, "spin_in_its_sphere_in_HSE06": {"s": 0.007, "p": 0.041}, "isotropic_a_MHz": {"HSE06": -15.7, "DD-PBE0": -14.1, "r²SCAN": -16.8, "PBEsol": -11.6, "PBEsol on the mesh": -13.5}, "axial_b_MHz": {"HSE06": -3.88, "DD-PBE0": -4.35, "r²SCAN": -4.45, "PBEsol": -4.06, "PBEsol on the mesh": -3.92}, "principal_values_in_HSE06_MHz": [-23.4, -12.0, -11.5], "axis_of_b_in_HSE06": "0.70 -0.67 0.24"}, {"nucleus": "²⁹Si", "count": 1, "place_Å": "0.83 1.96 -0.83", "from_the_nearest_atom_with_the_most_spin_Å": 2.74, "neighbours": "3 Si at 2.34 to 2.35 Å, 1 Zn at 2.43 Å and 1 Fe at 2.74 Å", "spin_on_each_atom": {"HSE06": 0.039, "DD-PBE0": 0.061, "r²SCAN": 0.061, "PBEsol": 0.074, "PBEsol on the mesh": 0.071}, "spin_in_its_sphere_in_HSE06": {"s": 0.006, "p": 0.013, "d": 0.001}, "isotropic_a_MHz": {"HSE06": -14.1, "DD-PBE0": -15.1, "r²SCAN": -16.4, "PBEsol": -14.4, "PBEsol on the mesh": -15.9}, "axial_b_MHz": {"HSE06": -1.41, "DD-PBE0": -1.88, "r²SCAN": -1.93, "PBEsol": -1.97, "PBEsol on the mesh": -1.97}, "principal_values_in_HSE06_MHz": [-16.9, -12.9, -12.4], "axis_of_b_in_HSE06": "0.62 0.48 -0.62"}, {"nucleus": "²⁹Si", "count": 1, "place_Å": "0.82 -3.50 -0.82", "from_the_nearest_atom_with_the_most_spin_Å": 2.75, "neighbours": "4 Si at 2.36 to 2.41 Å and 1 Fe at 2.75 Å", "spin_on_each_atom": {"HSE06": 0.026, "DD-PBE0": 0.032, "r²SCAN": 0.03, "PBEsol": 0.034, "PBEsol on the mesh": 0.036}, "spin_in_its_sphere_in_HSE06": {"s": 0.003, "p": 0.013, "d": 0.001}, "isotropic_a_MHz": {"HSE06": -7.09, "DD-PBE0": -6.19, "r²SCAN": -7.5, "PBEsol": -5.02, "PBEsol on the mesh": -6.07}, "axial_b_MHz": {"HSE06": -1.05, "DD-PBE0": -1.16, "r²SCAN": -1.15, "PBEsol": -1.18, "PBEsol on the mesh": -1.15}, "principal_values_in_HSE06_MHz": [-9.19, -6.59, -5.5], "axis_of_b_in_HSE06": "0.71 0.00 0.71"}, {"nucleus": "²⁹Si", "count": 2, "place_Å": "3.59 -3.55 1.95", "from_the_nearest_atom_with_the_most_spin_Å": 4.81, "neighbours": "4 Si at 2.34 to 2.36 Å", "spin_on_each_atom": {"HSE06": 0.033, "DD-PBE0": 0.039, "r²SCAN": 0.041, "PBEsol": 0.041, "PBEsol on the mesh": 0.042}, "spin_in_its_sphere_in_HSE06": {"s": 0.003, "p": 0.015, "d": 0.001}, "isotropic_a_MHz": {"HSE06": -6.38, "DD-PBE0": -6.28, "r²SCAN": -7.53, "PBEsol": -6.01, "PBEsol on the mesh": -7.04}, "axial_b_MHz": {"HSE06": -1.35, "DD-PBE0": -1.55, "r²SCAN": -1.61, "PBEsol": -1.54, "PBEsol on the mesh": -1.51}, "principal_values_in_HSE06_MHz": [-9.07, -5.08, -4.98], "axis_of_b_in_HSE06": "0.58 -0.58 0.58"}, {"nucleus": "²⁹Si", "count": 2, "place_Å": "3.57 -0.76 -0.82", "from_the_nearest_atom_with_the_most_spin_Å": 2.91, "neighbours": "4 Si at 2.36 to 2.40 Å and 1 Fe at 2.91 Å", "spin_on_each_atom": {"HSE06": 0.003, "DD-PBE0": 0.005, "r²SCAN": 0.001, "PBEsol": 0.011, "PBEsol on the mesh": 0.012}, "spin_in_its_sphere_in_HSE06": {"s": 0.003, "d": 0.001}, "isotropic_a_MHz": {"HSE06": -6.49, "DD-PBE0": -6.42, "r²SCAN": -6.59, "PBEsol": -6.09, "PBEsol on the mesh": -6.83}, "axial_b_MHz": {"HSE06": -0.57, "DD-PBE0": -0.51, "r²SCAN": -0.5, "PBEsol": -0.5, "PBEsol on the mesh": -0.54}, "principal_values_in_HSE06_MHz": [-7.64, -5.95, -5.89], "axis_of_b_in_HSE06": "1.00 0.07 0.00"}, {"nucleus": "²⁹Si", "count": 2, "place_Å": "2.26 -2.18 0.59", "from_the_nearest_atom_with_the_most_spin_Å": 2.48, "neighbours": "4 Si at 2.34 to 2.41 Å and 1 Fe at 2.48 Å", "spin_on_each_atom": {"HSE06": 0.035, "DD-PBE0": 0.057, "r²SCAN": 0.051, "PBEsol": 0.073, "PBEsol on the mesh": 0.072}, "spin_in_its_sphere_in_HSE06": {"s": -0.001, "p": 0.009, "d": 0.005}, "isotropic_a_MHz": {"HSE06": 3.25, "DD-PBE0": 3.01, "r²SCAN": 0.88, "PBEsol": 1.97, "PBEsol on the mesh": 1.03}, "axial_b_MHz": {"HSE06": 0.95, "DD-PBE0": 1.1, "r²SCAN": 1.16, "PBEsol": 1.19, "PBEsol on the mesh": 1.12}, "principal_values_in_HSE06_MHz": [5.16, 3.01, 1.59], "axis_of_b_in_HSE06": "0.65 -0.53 0.54"}], "agreement_between_methods": {"about": "Each is against HSE06. The overlap is 1 − Σ|s − s′|/Σ(|s| + |s′|) over all atoms, and is 1 where their spins are the same. The counts and the mean are over the shells above that have a principal value of 5 MHz or more in HSE06, and the mean is of the changes' sizes, in the principal value whose axis lies nearest to that of HSE06's largest.", "DD-PBE0": {"overlap_of_the_atoms'_spins": 0.91, "shells_with_the_same_sign_of_a": "8 of 8", "same_strongest_shell": true, "mean_change_in_the_largest_principal_value_percent": 10}, "r²SCAN": {"overlap_of_the_atoms'_spins": 0.92, "shells_with_the_same_sign_of_a": "8 of 8", "same_strongest_shell": true, "mean_change_in_the_largest_principal_value_percent": 21}, "PBEsol": {"overlap_of_the_atoms'_spins": 0.82, "shells_with_the_same_sign_of_a": "7 of 8", "same_strongest_shell": true, "mean_change_in_the_largest_principal_value_percent": 24}}, "host_crystal": {"space_group": "Fd-3m", "primitive_cell_Å": ["0.0000 2.7221 -2.7221", "-2.7221 -2.7221 0.0000", "0.0000 2.7221 2.7221"], "supercell_matrix": [[-3, -6, -3], [-3, 0, 3], [-3, 0, -3]], "nearest_image_Å": 16.3}, "run_times": ["a rough start in PBEsol or PBEsol+U, an HSE06 relaxation, and the couplings in HSE06 and then in the three other methods, and in PBEsol on a mesh, in VASP (217 atoms): 9,293 s on 32 vCPUs (AMD EPYC)."]}